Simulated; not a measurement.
{"formula": "CsNaBa2Cl6", "space_group": "R3", "property": "orbital make-up of the electronic states", "method": {"name": "r²SCAN+rVV10, with Löwdin's projections of the states", "program": "our DFT code", "known_error": "In our tests on 61 crystals, our DFT code and VASP agreed within 0.05 eV on a centre and 1 point on a share nine times in ten, but another choice of orbitals often changes a share by 10 to 60% of itself, and typically moves a centre by 0.1 eV, or by 0.3 for an early metal's d and 0.7 for a metal's p."}, "notes": ["Our DFT code projects the states on free atoms' orbitals, made orthogonal by Löwdin's method, and our own script averages over energy, so counts and shares are approximate.", "A shell's centre is the mean energy of the middle 80% of its filled states, over all its element's atoms, and its marks are the means around their 10% and 90% points. Its count includes its share of the bonds, so a formally empty shell has one too.", "Energies are from the valence-band top, and states are counted down to −17 eV. A shell may have gaps between its marks, so its centre is a mean and needn't be a level. Weight in a distant band can pull a mark far out, and the centre too.", "The shares of the highest filled and the lowest empty state are means over any states that are degenerate with them. Those within 0.3 eV can differ, since a flatter band nearby can outweigh that state.", "The empty d shell of Ba is projected on for the shares, and not for the counts.", "The empty d shell of Cs isn't projected on, so the other atoms' shares take in part of that weight.", "The d shell of Ba is wide enough to take in part of the neighbours' states, so its weight in the filled states can be too high.", "These states are calculated without spin–orbit coupling, which would split Ba 5p and Cs 5p.", "The remaining notes are on the crystal's structure and ground state.", "The gap of a halide in r²SCAN+rVV10 is typically 25 to 35% too narrow, by our tests."], "caution": "Some of these results are doubtful; see the notes after them.", "structure": {"cell": {"a": 7.828, "c": 20.22}, "sites": [["Cs", "3a", 0, 0, 0], ["Na", "3a", 0, 0, 0.4735], ["Ba", "3a", 0, 0, 0.2677], ["Ba", "3a", 0, 0, 0.7817], ["Cl", "9b", 0.0247, 0.3399, 0.5385], ["Cl", "9b", 0.0395, 0.6122, 0.0436]], "relaxed_in": "r²SCAN+rVV10", "starting_structure": "a calculated one from the Alexandria database"}, "values": {"filled_shells": {"Cs 5p": {"electrons_per_atom": 6.0, "centre_eV": -5.77, "lower_mark_eV": -5.8, "upper_mark_eV": -5.6}, "Ba 5p": {"electrons_per_atom": 6.0, "centre_eV": -10.14, "lower_mark_eV": -10.9, "upper_mark_eV": -9.9}, "Cl 3p": {"electrons_per_atom": 5.8, "centre_eV": -0.61, "lower_mark_eV": -1.2, "upper_mark_eV": -0.1}}, "shares_within_0.3_eV_of_the_valence_band_top_percent": {"Cl 3p": 97, "Ba 5d": 1, "the rest": 2}, "shares_within_0.3_eV_of_the_conduction_band_bottom_percent": {"Ba 5d": 5, "Cl 3p": 2, "the rest": 93}, "shares_of_the_highest_filled_state_percent": {"Cl 3p": 97, "the rest": 3}, "shares_of_the_lowest_empty_state_percent": {"Ba 5d": 2, "the rest": 97}}, "ground_state": {"method": "r²SCAN+rVV10", "program": "our DFT code", "energy_above_hull_meV_per_atom": 119, "magnetic_order": "none"}, "notes_on_the_results": {"notes": ["The highest energy at which Cs 5p holds most of the states is −5.73 eV, and the next band begins 4.30 eV above that. The highest energy at which Ba 5p holds most of the states is −9.83 eV, and the next band begins 4.00 eV above that.", "The rest of the states lies in shells that aren't named, such as most elements' outer s, or in no orbital, as between the atoms. At the conduction-band bottom it is so large that the named shells are a poor description. Most metals' empty p shells aren't projected on, so their neighbours' counts and shares take in part of that weight."]}, "run_times": {"this_property": ["Our DFT code, r²SCAN+rVV10 single point with density of states, 2 runs (10 atoms, 4×4×4 k-mesh, 9×9×9 k-mesh for the density of states): 23 s each on 16 vCPUs (AMD EPYC).", "Of these, the runs added for the analysis of the shells (methods run: r²SCAN+rVV10) used 6.1 vCPU-minutes.", "Of these, the runs added for the analysis of the band edges (methods run: r²SCAN+rVV10) used 6.1 vCPU-minutes.", "A calculation may also rest on runs that weren't added for it."]}}